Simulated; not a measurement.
{"formula": "Y5RuIn4", "space_group": "P4/mmm", "property": "a calculation that gave no result", "of": {"calculation": "magnetocrystalline anisotropy", "settings": {"functional": "r2SCAN", "self-consistent": false}}, "method": {"name": "magnetocrystalline anisotropy, for the crystal as relaxed in r²SCAN", "program": "dft"}, "caution": "The crystal's structure or ground state is in some doubt; see the notes after the results.", "structure": {"cell": {"a": 3.501, "c": 20.464}, "sites": [["Y", "1a", 0, 0, 0], ["Y", "2g", 0, 0, 0.21], ["Y", "2g", 0, 0, 0.4205], ["Ru", "1d", 0.5, 0.5, 0.5], ["In", "2h", 0.5, 0.5, 0.1048], ["In", "2h", 0.5, 0.5, 0.3131]], "relaxed_in": "r²SCAN", "starting_structure": "a calculated one from the Alexandria database"}, "ground_state": {"method": "r²SCAN", "program": "dft", "energy_above_hull_meV_per_atom": 19, "magnetic_order": "antiferromagnetic"}, "notes_on_the_results": {"notes": ["The anisotropy is not settled, since the spins' response to spin–orbit coupling could not be solved.", "The remaining notes are on the crystal's structure and ground state.", "DFT often gives a metal weak moments that the real one lacks, so this one's may not be real."]}, "run_times": {"this_calculation": ["r²SCAN single point with force-theorem magnetic anisotropy, stopped by an error (20 atoms, 121 k-points, spin-polarised): 88 s on 16 vCPUs (AMD EPYC)."]}}